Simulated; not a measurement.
{"formula": "La8Au2Ga", "space_group": "C2/m", "property": "electric field gradients and quadrupole couplings", "method": {"name": "r²SCAN", "program": "dft", "known_error": "These runs use's own PAW data, which differ from the ground state's."}, "notes": ["The gradients are for atoms at rest. Vzz is the tensor's principal value of largest size. A coupling is the size of eQVzz/h, for the isotope's tabulated quadrupole moment Q (Stone, IAEA, INDC(NDS)-0833, 2021). A site's number counts its element's sites in the structure's order.", "Spin–orbit coupling is left out, which can move the gradients at and beside Au. In our tests it moved some heavy elements' by next to nothing, and Bi's in Bi₂Se₃ by over half."], "caution": "Some of these results are doubtful; see the notes after them.", "structure": {"cell": {"a": 19.23, "b": 5.241, "c": 7.287, "beta": 110.51}, "sites": [["La", "4i", 0.0863, 0, 0.4695], ["La", "4i", 0.1713, 0, 0.9992], ["La", "4i", 0.304, 0, 0.6571], ["La", "4i", 0.482, 0, 0.2263], ["Au", "4i", 0.3294, 0, 0.2675], ["Ga", "2a", 0, 0, 0]], "relaxed_in": "r²SCAN", "starting_structure": "a calculated one from the Alexandria database"}, "values": {"sites": {"La1": {"Vzz_1e21_V_per_m2": -7.34, "asymmetry": 0.18, "isotope": "139La", "quadrupole_coupling_size_MHz": 36.6, "highest_NQR_line_MHz": 7.81}, "La2": {"Vzz_1e21_V_per_m2": -9.2, "asymmetry": 0.07, "isotope": "139La", "quadrupole_coupling_size_MHz": 45.8, "highest_NQR_line_MHz": 9.81}, "La3": {"Vzz_1e21_V_per_m2": -9.19, "asymmetry": 0.93, "isotope": "139La", "quadrupole_coupling_size_MHz": 45.8, "highest_NQR_line_MHz": 8.88}, "La4": {"Vzz_1e21_V_per_m2": -10.2, "asymmetry": 0.56, "isotope": "139La", "quadrupole_coupling_size_MHz": 50.7, "highest_NQR_line_MHz": 10.5}, "Au": {"Vzz_1e21_V_per_m2": 18.1, "asymmetry": 0.58, "Vzz_axis": "towards a neighbouring La", "isotope": "197Au", "quadrupole_coupling_size_MHz": 240, "highest_NQR_line_MHz": 127}, "Ga": {"Vzz_1e21_V_per_m2": -3.98, "asymmetry": 0.99, "isotope": "69Ga", "quadrupole_coupling_size_MHz": 16.4, "highest_NQR_line_MHz": 9.47}}}, "ground_state": {"method": "r²SCAN", "program": "dft", "energy_above_hull_meV_per_atom": null, "magnetic_order": "none"}, "notes_on_the_results": {"notes": ["By Löwdin's projections in the DFT code, Au's d orbitals hold 9.49 electrons, and dxy + dx²−y² − (dxz + dyz)/2 − dz² is +0.01, with z along the axis of Vzz. These counts move charge from anions to cations, so they compare only between sites with like neighbours, and to about 0.03 electron. A positive imbalance makes Vzz more positive, but uneven p orbitals, which aren't counted, often outweigh it.", "The gradient at Au is less sure than the known error says. Those of linear gold(I) were 11 to 38% too small, and those of square-planar gold(III) up to 1.9 mm/s off, most of all where the measured one is near zero.", "At La1, La2, La3, La4 and Ga, a coarser mesh of k-points may change the gradient by up to a quarter, or by 0.04 × 10²¹ V/m² where it is small.", "Where the asymmetry is near 1, Vzz's sign and axis say little.", "The remaining notes are on the crystal's structure and ground state.", "We don't give the energy above the hull, which is in doubt."]}, "run_times": {"this_property": ["r²SCAN single point with electric field gradients (11 atoms, 576 k-points): 3.9 min on 4 vCPUs (Intel Xeon).", "r²SCAN single point with electric field gradients on a coarser k-mesh as a check (11 atoms, 315 k-points): 88 s on 4 vCPUs (Intel Xeon).", "r²SCAN single point (11 atoms, 315 k-points): 34 s on 16 vCPUs (AMD EPYC).", "Together these used 31 vCPU-minutes."]}}